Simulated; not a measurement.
{"material": "amorphous Ge₃₆Te₃₅Se₂₉", "nominal_atomic_percent": {"Ge": 36.0, "Se": 29.0, "Te": 35.0}, "how_its_cells_were_made": "A learned potential (a NEP) cooled 6 melts of about 100 atoms (starting temperature 1200 K) at 0.7 K/ps, under 0.3 GPa, and another, PET-MAD, annealed them. VASP, in r²SCAN+rVV10 without spin, then relaxed each glass's atoms and volume at 0 K. The melts were cooled under a load, which was chosen to bring six trial glasses near their measured densities. So fast a quench leaves more disorder than a real glass has, and the composition may really crystallise or unmix.", "cell": "Number 5 of 6. One cell's values scatter about the glass's.", "atoms_in_the_cell": {"Ge": 36, "Se": 29, "Te": 35}, "structure": {"method": "A learned potential's quench, last relaxed in r²SCAN+rVV10 by our DFT code.", "cubic_cell_side_angstrom": 14.625, "positions_angstrom": {"Ge": [[14.33, 11.94, 0.5], [12.5, 13.96, 6.09], [14.59, 3.57, 4.84], [3.93, 8.41, 14.33], [7.49, 5.95, 12.01], [12.77, 5.4, 2.12], [3.33, 0.82, 6.08], [7.04, 5.62, 3.57], [14.44, 8.4, 0.42], [8.54, 14.33, 6.26], [5.7, 9.02, 8.37], [11.0, 10.86, 7.98], [9.04, 6.07, 7.81], [5.14, 1.56, 11.4], [3.16, 3.96, 4.23], [1.74, 2.78, 12.87], [8.98, 2.83, 10.75], [10.18, 11.3, 5.36], [2.81, 7.36, 9.93], [13.37, 3.08, 9.14], [1.73, 5.17, 1.11], [5.74, 11.83, 1.18], [10.71, 7.36, 5.13], [5.86, 6.1, 10.17], [12.23, 14.61, 2.21], [7.48, 13.84, 9.89], [14.5, 14.43, 7.48], [14.4, 9.13, 9.32], [6.36, 2.23, 4.64], [10.18, 4.5, 9.31], [7.7, 8.56, 0.88], [3.37, 9.68, 6.37], [1.13, 9.11, 13.01], [3.83, 9.96, 3.36], [7.76, 11.18, 12.86], [12.84, 1.38, 10.84]], "Se": [[3.82, 5.05, 9.85], [5.29, 8.41, 10.73], [1.24, 7.29, 2.0], [3.83, 4.51, 2.01], [12.54, 11.94, 4.87], [8.16, 2.07, 6.25], [1.79, 9.72, 4.61], [13.39, 10.3, 7.53], [5.39, 10.07, 5.15], [1.91, 1.92, 4.17], [7.19, 3.29, 2.7], [3.65, 7.58, 7.47], [1.63, 5.43, 5.18], [6.38, 14.06, 0.77], [3.62, 12.03, 2.25], [1.51, 11.43, 13.7], [14.55, 3.75, 1.86], [2.06, 5.16, 13.38], [6.78, 2.47, 9.81], [6.7, 6.2, 7.89], [14.13, 4.98, 10.48], [10.47, 0.95, 11.22], [4.63, 8.15, 2.08], [7.36, 10.57, 2.4], [10.65, 7.86, 7.5], [11.63, 3.58, 7.65], [9.04, 7.38, 10.91], [4.97, 3.83, 5.75], [13.82, 10.13, 1.96]], "Te": [[7.87, 11.13, 10.22], [13.9, 13.77, 10.03], [3.8, 11.29, 8.4], [2.66, 1.98, 10.59], [10.73, 10.62, 10.68], [3.01, 1.27, 14.56], [9.0, 6.45, 1.8], [1.84, 10.59, 10.24], [5.35, 2.54, 13.82], [5.07, 0.07, 4.11], [13.15, 6.68, 4.43], [12.22, 12.58, 13.73], [6.54, 13.22, 7.44], [5.02, 13.65, 10.95], [1.67, 13.29, 6.03], [6.08, 6.69, 14.16], [0.61, 2.36, 7.5], [13.29, 9.19, 11.66], [5.2, 10.8, 13.45], [11.35, 6.14, 10.97], [0.17, 14.08, 1.93], [12.47, 6.74, 14.55], [10.81, 12.54, 1.49], [11.97, 1.28, 4.49], [8.13, 13.71, 13.53], [0.31, 6.52, 8.53], [10.74, 3.73, 2.37], [10.6, 13.91, 7.89], [10.08, 9.32, 3.58], [11.07, 1.71, 0.56], [13.77, 2.43, 13.06], [8.71, 13.14, 3.96], [9.51, 9.57, 13.87], [8.61, 3.88, 13.1], [9.29, 5.16, 5.3]]}}, "density": {"method": "The volume that VASP's r²SCAN+rVV10 gave after the learned potential's quench.", "known_error": "It was about 4% under the measured density in 32 chalcogenide glasses and films.", "g_per_cm3": 4.97}, "thermal_conductivity": {"method": "Calculated by the harmonic theory of Allen and Feldman, in r²SCAN+rVV10 without spin, by our plane-wave PAW DFT code. That relaxed the cell's atoms again at its volume, to 0.003 eV/Å, and found its force constants by perturbation theory, at 300 eV and Γ. They were interpolated to 4×4×4 wavevectors. The long-ranged forces of the Born charges are left out in this cell, and the levels there are smeared by 0.05 eV. A mode's diffusivity sums its couplings to the others by the heat flux, and we gave that sum's delta function a Gaussian's standard deviation of 0.34 meV, which is four spacings of the lower half of the modes. The modes have Bose–Einstein statistics, and the structure is frozen at every temperature. Anharmonicity, the long free paths of sound waves, any electrons' heat and a film's interfaces are left out.", "known_error": "It usually reads low, and it failed its check on changes. For about 35 chalcogenide glasses and films at room temperature, it gave a median of about 0.75 of the measured value, and 0.6 to 1.15 for eight in ten. Most bulk selenides read about 0.7, as did Ge₂Sb₂Te₅, the best-measured film, while one laboratory's films and two Te-rich glasses mostly read high. It followed the changes among bulk Ge–Ga–Se glasses, but among like tellurides it did worse than assuming none. Other temperatures are unchecked, and many such glasses soften or crystallise below 600 K.", "at_300_k_w_per_m_k": 0.148, "along_x_y_and_z_at_300_k_w_per_m_k": [0.162, 0.132, 0.148], "by_temperature_w_per_m_k": {"100 K": 0.137, "150 K": 0.143, "200 K": 0.146, "250 K": 0.147, "300 K": 0.148, "400 K": 0.148, "500 K": 0.149, "600 K": 0.149}, "notes_on_the_results": {"cautions": ["Its response to a field was very uneven, or off by over 10% by the program's estimate, so it was run again without the field."]}}, "run_times": ["r²SCAN+rVV10 relaxation, perturbation theory with a field and Allen–Feldman sums in our DFT code (100 atoms): 1,019 s on 16 vCPUs (AMD EPYC).", "r²SCAN+rVV10 relaxation, perturbation theory and Allen–Feldman sums in our DFT code (100 atoms): 944 s on 16 vCPUs (AMD EPYC)."]}